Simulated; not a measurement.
{"formula": "Na2HAsO4", "space_group": "P2_1", "property": "spin–orbit splittings at the band edges", "method": {"name": "r²SCAN with spin–orbit coupling", "program": "dft", "known_error": "In our tests on 11 semiconductors with no atom heavier than tellurium, r²SCAN's split-off energies were typically 5% under the measured ones (in Carrier and Wei, arXiv:cond-mat/0403409), while its gaps are usually too narrow, and its spin splittings have had only one test against measurement (Sakano et al., arXiv:1205.3005)."}, "notes": ["The bands, and so the gap, were made self-consistent with spin–orbit coupling, with no atom moved.", "Coordinates of k are in the reciprocal axes of the conventional cell.", "The remaining notes are on the crystal's structure and ground state.", "The gap in r²SCAN is typically 20 to 30% too narrow, by our tests."], "values": {"r²SCAN_gap_without_the_coupling_eV": 4.47, "r²SCAN_gap_with_the_coupling_eV": 4.47, "valence_top_at": "zone-boundary point k = (0.5, 0, 0)", "conduction_bottom_at": "Γ", "valence_spin_splitting_meV": 0, "valence_spin_splitting_coefficient_α_eV_Å": "under 0.05", "conduction_spin_splitting_meV": 0, "conduction_spin_splitting_coefficient_α_eV_Å": "under 0.05"}, "structure": {"cell": {"a": 5.565, "b": 6.975, "c": 5.636, "beta": 115.21}, "sites": [["Na", "2a", 0.0028, 0, 0.4918], ["Na", "2a", 0.384, 0.2512, 0.2894], ["H", "2a", 0.0382, 0.5191, 0.0374], ["As", "2a", 0.3437, 0.7633, 0.1156], ["O", "2a", 0.2048, 0.9517, 0.1987], ["O", "2a", 0.2072, 0.5588, 0.1987], ["O", "2a", 0.2487, 0.7534, 0.792], ["O", "2a", 0.3324, 0.2511, 0.6916]], "relaxed_in": "r²SCAN", "starting_structure": "a guess, made by putting other elements into another crystal's structure, and relaxing or resizing it with learned potentials"}, "ground_state": {"method": "r²SCAN", "program": "dft", "energy_above_hull_meV_per_atom": 0, "magnetic_order": "none"}, "notes_on_the_results": {"notes": ["Without the coupling, neither edge is a threefold level that lies clear of the other bands, so no split-off energy is given.", "Spins at the valence edge: the band's two branches lie within 1 meV of each other. Near the zone-boundary point k = (0.5, 0, 0) they have no splitting that is linear in k, or one with a coefficient under 0.05 eV Å. The fit gives about 0.008, which is too small to be resolved here.", "Spins at the conduction edge: the band's two branches lie within 1 meV of each other. Near Γ they have no splitting that is linear in k, or one with a coefficient under 0.05 eV Å."]}, "run_times": {"this_property": ["r²SCAN+SOC single point with band energies (16 atoms, 48 k-points, with a search for the band edges over many further k-points): 44 s on 16 vCPUs (Intel Xeon)."]}}